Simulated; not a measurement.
{"formula": "SrAu12", "space_group": "I4/mmm", "property": "optical response and colour of a metal", "method": {"name": "r²SCAN", "program": "dft", "known_error": "In our tests on 21 metals, its reflectance near 633 nm missed the measured one by 4 percentage points in the median, but by 19 to 28 in copper, TiN and AuAl₂, and in an earlier test by 38 in VN."}, "notes": ["The spectrum is that of independent particles, without local fields or spin–orbit coupling. The free electrons' damping isn't calculated, but taken as 0.1 eV. The transitions between bands are smeared by 0.1 eV, and their lifetimes, which would smooth peaks and dips, are left out.", "A reflectance is a flat surface's at normal incidence, and the colour is that of its mirror reflection in daylight. They and ε are means over polarisations. The film is free-standing and has that mean ε, and the sunlight is AM1.5G. The sphere is far smaller than the wavelength, and a value for a range is a mean over photon energy.", "r²SCAN puts the filled d bands of Au too high, so any transitions from them begin too low, in a true metal by some tenths of an eV.", "The lowest plasmon is taken as the first energy at which ε₁ rises through zero with an ε₂ under 2, or under 5 if that zero is sharp."], "structure": {"cell": {"a": 9.432, "c": 5.675}, "sites": [["Sr", "2a", 0, 0, 0], ["Au", "8f", 0.25, 0.25, 0.25], ["Au", "8i", 0.3491, 0, 0], ["Au", "8j", 0.2825, 0.5, 0]], "relaxed_in": "r²SCAN", "starting_structure": "a calculated one from the Alexandria database"}, "values": {"unscreened_plasma_energy_of_free_electrons_eV": 5.24, "least_unscreened_plasma_energy_over_polarisations_eV": 4.7, "polarisation_of_plasmon_and_onset": "across c", "lowest_plasmon_eV": null, "interband_onset_eV": null, "reflectance_percent": {"450 nm": 45, "550 nm": 61, "633 nm": 72, "650 nm": 74}, "permittivity_at_633_nm": {"ε1": -10, "ε2": 9.1}, "interband_ε2": {"0.5 eV": 117, "0.75 eV": 53, "1 eV": 35, "1.25 eV": 28, "1.5 eV": 17, "2 eV": 8.8, "3 eV": 8.4, "5 eV": 5.2}, "plasmonic_quality_−ε1/ε2_at_633_nm": 1.1, "colour_CIELAB": {"L*": 82, "a*": 3, "b*": 16, "C*": 16}, "sunlight_absorbed_by_an_opaque_piece_percent": 30, "daylight_through_a_10_nm_film_percent": 42, "width_of_hyperbolic_range_eV": 0.0, "absorption_of_a_small_sphere_in_water_um2_per_um3": {"400 to 700 nm": 27, "700 to 1350 nm": 3.6}, "mean_interband_ε2_from_800_to_2500_nm": 43}, "ground_state": {"method": "r²SCAN", "program": "dft", "energy_above_hull_meV_per_atom": 12, "magnetic_order": "none"}, "notes_on_the_results": {"notes": ["The free electrons' plasma energy is 5.24 eV (5.5 across c and 4.7 along c). The plasmon is given for light polarised across c, where the crystal conducts best. That polarisation's ε₁ first rises through zero at 6.11 eV, but with an ε₂ of 3.2 that is too damped to count as a plasmon. With such a loss a zero counts only if its width is under a fifth of its energy, and this one's width is 3.69 eV. That polarisation has no plasmon up to 23 eV.", "For light polarised across c, the ε₂ of the transitions between bands is already over 1 at 0.3 eV, the lowest energy that is looked at, so no onset is given.", "At 633 nm, by axis, ε is −12 + 6.9i across c and −7.2 + 14i along c. Depending on the polarisation, it reflects 77% across c and 60% along c, a contrast of 17 points.", "The absorption of a small sphere of it in water has no strong, clear peak between 0.5 and 5 eV, but rises to 87 μm² per μm³ by 5 eV. The sphere's plasmon needs ε₁ near −3.5 and a small ε₂.", "From 6.12 eV to 6.55 eV, ε₁ is negative for one polarisation and positive for another. But to count as hyperbolic it has to be larger in size than ε₂ in both, and no such range is 0.05 eV wide. Within that stretch it comes nearest at 6.37 eV, where ε is 0.33 + 3.2i across c and −0.31 + 3.0i along c."]}, "run_times": {"this_property": ["r²SCAN single point with independent-particle optics (13 atoms, 256 k-points, 128-point k-mesh for the optics, 198 bands, k·p interpolation between the k-points): 1.8 min on 4 vCPUs (AMD EPYC)."]}}